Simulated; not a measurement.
{"formula": "ZnAl2GeN4", "space_group": "I-42m", "property": "surface energy and band edges", "of": {"face": "(1 1 2)", "terminations": ["ZnAl2Ge, with N at 0.53 Å beneath it as cut", "3 N, with N at 0.15 Å beneath it as cut"]}, "method": {"name": "r²SCAN on a slab", "program": "dft"}, "notes": ["The cut breaks 5.9 Al–N (1.89 Å), 2.9 Ge–N (1.86 Å) and 2.9 Zn–N (2.03 Å) bonds per nm², for the two new faces together.", "The slab's two sides differ, so its energy and stress are their means, and any pair of numbers is in the order of the terminations.", "The slab is bare and stoichiometric. A learned potential (PET-OMat) chose its cut.", "The remaining notes are on the crystal's structure and ground state.", "The gap in r²SCAN is typically 20 to 30% too narrow, by our tests."], "caution": "Some of these results are doubtful; see the notes after them.", "values": {"mean_surface_energy_J_per_m2": null, "ionisation_energy_eV": null, "electron_affinity_eV": null}, "structure": {"cell": {"a": 4.462, "c": 8.725}, "sites": [["Zn", "2a", 0, 0, 0], ["Al", "4d", 0, 0.5, 0.25], ["Ge", "2b", 0, 0, 0.5], ["N", "8i", 0.2334, 0.2334, 0.3693]], "relaxed_in": "r²SCAN", "starting_structure": "a calculated one from the Alexandria database", "slab": {"atoms": 48, "thickness_A": 15.3, "surface_cell": {"a": 5.38, "b": 6.31, "gamma": 90.0}}}, "ground_state": {"method": "r²SCAN", "program": "dft", "energy_above_hull_meV_per_atom": 9, "magnetic_order": "none"}, "notes_on_the_results": {"notes": ["As cut, the slab has an electric field inside, from a polar cut or from charge that passes between its sides, and it wasn't relaxed. Another termination of this face needn't have one. Such a field tilts a slab's levels, and makes its energy depend on its thickness. So its figures are unreliable, and none is given as a value."], "on_the_method": {"known_error": "None applies, since it gives no value."}}, "run_times": {"this_property": ["The learned potential PET-OMat, first guess at the structure, which DFT may not use (8 atoms): 9 s on 4 vCPUs (AMD EPYC).", "The learned potential PET-OMat, screening and relaxations of candidate slabs, 4 runs (at most 128 atoms): from 84 s (1 face) to 8.4 min (13 faces) on 16 vCPUs (AMD EPYC), summing to 13 min.", "r²SCAN single point, 18 runs: from 15 s (48 atoms, 16 k-points, cell with vacuum) to 4.4 min (80 atoms, 77 k-points, cell with vacuum) on 16 vCPUs (AMD EPYC), summing to 22 min.", "r²SCAN single point, 14 runs: from 3 s (8 atoms, 128 k-points) to 1.9 min (8 atoms, 2,431 k-points) on 4 vCPUs, summing to 8.9 min.", "r²SCAN relaxation in a fixed cell (32 atoms, 9 k-points, cell with vacuum, 5 steps): 27 s on 4 vCPUs (Intel Xeon 6975P-C).", "r²SCAN relaxation in a fixed cell, 5 runs (cell with vacuum): from 17 s (48 atoms, 6 k-points, 5 steps) to 49 s (80 atoms, 15 k-points, 4 steps) on 16 vCPUs (AMD EPYC), summing to 2.5 min.", "r²SCAN single point with band energies, 3 runs (cell with vacuum): from 34 s (48 atoms, 16 k-points, bands at 24 k-points) to 1.8 min (80 atoms, 12 k-points, bands at 29 k-points) on 16 vCPUs (AMD EPYC), summing to 4.1 min.", "r²SCAN single point with band energies (8 atoms, 75 k-points, bands at 1 k-point): 6 s on 4 vCPUs (AMD EPYC).", "HSE06 single point (8 atoms, 75 k-points): 14 s on 16 vCPUs (Intel Xeon).", "HSE06 single point, 3 runs (cell with vacuum): from 2.6 min (32 atoms, 9 k-points) to 15 min (48 atoms, 8 k-points) on 16 vCPUs (AMD EPYC), summing to 28 min.", "Together these used 19 vCPU-hours.", "These runs were for 7 cuts of its faces together."]}}